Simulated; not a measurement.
{"film": "amorphous InGaZnO₄ of low density (5.24 g/cm³)", "defect": "two H in an oxygen vacancy", "method": "Plane-wave PAW DFT in VASP 6.6.1, with the potentials In_d, Ga_d_GW, Zn, O and H, at 450 eV, in a periodic amorphous cell of about 72 metal atoms, made self-consistent at the one k-point (¼, ¼, ¼). Each run begins with a rough one in PBEsol, which in a charged cell gives a BRMIX warning, as it starts from neutral atoms. Every run is a single point at a structure that r²SCAN relaxed in our DFT code, in a cell that a learned potential had quenched. A defect's structure is a minimum from a search about one site. It needn't be the lowest there, nor its charge the stable one. The cell has one defect for about 100 O, and a uniform background cancels any charge. Its O are matched to the perfect film's by the least movement, which also names any vacant site, and a distance from the defect is from the nearest of that site and its H. r²SCAN and LAK are meta-GGAs, and HSE06 is a screened hybrid. A hyperfine coupling, as ESR or ENDOR sees it, is between the cell's one unpaired electron and a nucleus, with the atoms at rest, scalar relativity and no spin–orbit coupling. It has an isotropic (Fermi contact) part and a dipolar one, and its principal values include both. The core's polarisation is included for O, and left out for the metals. The nuclear g-factors are 5.586 for ¹H, −0.758 for ¹⁷O, 1.231 for ¹¹⁵In, 1.344 for ⁶⁹Ga and 0.350 for ⁶⁷Zn, from PySCF's table. An atom's spin is that within its own sphere, so the atoms' spins add up to less than one, and H's small sphere holds only about 37% of a neutral H atom's. The spread is the share of the atoms over which the spin lies, by the participation ratio of their spins' sizes. The pattern's standard deviation is that in field of all the ESR lines together, resolved splittings included, from the couplings of all the cell's In, Ga and H, taken as those isotopes, over all directions, at a g of 2 and in a much greater field. It isn't one line's width, and where one nucleus gives most of it, ESR may see separate lines. In, Ga and Zn count as bonded to O within 2.65, 2.35 and 2.5 Å, and to H within 2.45, 2.2 and 2.25, and H to O within 1.3.", "film's_making": "The film is modelled by 8 cubic, periodic and stoichiometric cells of 168 atoms, with no surface and no hydrogen of their own. A learned potential cooled each from a melt, at 10 K/ps from 1,900 to 700 K, in a swollen box that it then released, which left it less dense, with wider voids. r²SCAN relaxed the cells to zero pressure, though a cube keeps a shear stress of about 1 GPa, and aged them: it put a vacancy (neutral, and +2) or a proton at each O, or a hydride beside each metal atom, relaxed, undid that and relaxed again, and kept any form that was over 0.04 eV lower with no O–O or metal–metal bond. A wider search can still find lower ones. A sputtered or ALD film isn't made so, and its structure may differ.", "known_errors": "Such a form is almost never the stable one, and many sites have none. Of about 2,100, 99% lay over the mean of the two neighbouring charges in HSE06, and a neutral H atom by 1.7 to 3.2 eV. In eight small radicals in r²SCAN, each element's largest principal values were on average within 3% of those of PySCF with all electrons. In another, whose spin lies in a p orbital of O, r²SCAN's isotropic part there was 50% too large, and HSE06's 4%. At a Zn with spin in its d shell, the core's term that is left out can exceed the isotropic coupling. In six defects' cells in r²SCAN, four k-points moved the largest isotropic coupling by at most 3%, though in three the gap closed, so a larger cell, which wasn't tried, might not hold the electron so. LAK's and HSE06's values are at r²SCAN's structure, and would differ at their own. No second code has repeated a film.", "lab_check": "Against the largest principal values at ten nuclei, of interstitial Zn in ZnSe, H in CaF₂, muonium in MgO and the radicals ZnH, GaO and InO, HSE06's median miss was 5%, with eight within 30%, which passes our bars of 15% and three quarters. r²SCAN's was 5%, and LAK's 6%. But the only Ga and In among them, in GaO and InO, were 46 and 68% too small in HSE06, 30 and 44% in r²SCAN, and 10 and 12% in LAK. We found no measured coupling of a vacancy, or in a film.", "series": "Hyperfine couplings: pairs of H in oxygen vacancies in amorphous InGaZnO₄ of low density (5.24 g/cm³)", "cell": {"name": "cell 1, site 110", "atoms_with_no_defect": "In24 Ga24 Zn24 O96", "side_Å": 13.43, "film's_density_g/cm³": 5.24}, "charge": "+1", "hydrogen_is": "one H on metal and a hydroxyl", "metals_about_the_vacant_site_in_the_perfect_film": "InGaZn", "atoms_within_4_Å_of_the_defect_or_described_below,_by_their_numbers_in_this_cell,_xyz_in_Å": "the vacant site: 0.02 0.30 0.05; H 167: 0.00 0.00 0.00; H 168: 1.52 2.04 -2.27; O 164: 2.39 2.45 -2.40; Ga 29: 0.99 -0.41 1.25; Zn 63: -1.05 -0.80 -1.19; Zn 66: 1.97 4.31 -1.62; Zn 69: 3.07 1.90 -4.14; O 100: 1.67 3.29 0.02; O 120: -1.22 2.54 -0.48; O 107: 0.18 1.33 2.48; O 149: 2.03 -1.85 0.49; In 2: 3.28 1.89 -0.04; O 142: 0.09 -2.28 -1.75; Zn 71: -2.62 1.47 0.27; O 143: -2.83 -0.46 -0.41; O 138: 0.21 -1.41 2.56; O 126: 2.50 0.68 1.57; In 14: -0.08 3.07 1.24; O 118: 0.48 4.27 -4.30; O 147: -1.45 -0.29 -3.01; Ga 34: 1.69 -2.80 -1.01; O 72: -2.66 0.92 2.10; O 155: 4.01 0.14 -0.81; O 82: 4.10 0.37 -3.91; In 16: -1.23 -0.18 3.41; O 112: 3.05 2.99 -5.65; Ga 36: 4.22 -0.72 -2.43; O 113: 3.50 5.43 -2.10; O 102: 0.81 5.90 -1.65; In 7: -2.35 3.36 -2.01; In 6: -1.86 6.65 3.12; O 156: 1.58 3.72 2.74", "electrons": "one more than O²⁻, OH⁻, H⁻ and H₂ need", "spin's_spread": {"r²SCAN": 0.039, "LAK": 0.036, "HSE06": 0.028}, "atom_with_the_most_spin_in_its_sphere": {"r²SCAN": "In 14", "LAK": "In 14", "HSE06": "In 14"}, "nuclei,_which_are_any_H_and_the_atoms_with_the_most_spin_or_contact_density": [{"nucleus": "¹H of atom 167", "neighbours_(and_how_many_O_each_metal_has)": "Ga at 1.64 Å (4 O), Zn at 1.78 Å (3 O); nearest O at 2.79 and 2.82 Å", "spin_in_s,_p_and_d": {"r²SCAN": "0.002 0.000 0.000", "LAK": "0.002 0.000 0.000", "HSE06": "0.002 0.000 0.000"}, "isotropic_coupling_MHz": {"r²SCAN": 9.1, "LAK": 8.5, "HSE06": 6.8}, "principal_values_MHz": {"r²SCAN": [8.2, 8.7, 10.4], "LAK": [7.6, 8.1, 9.8], "HSE06": [5.9, 6.3, 8.3]}}, {"nucleus": "¹H of atom 168", "neighbours_(and_how_many_O_each_metal_has)": "nearest O at 0.967 and 2.61 Å; its O has Zn at 1.95 Å (3 O), Zn at 2.07 Å (4 O), In at 2.58 Å (5 O)", "spin_in_s,_p_and_d": {"r²SCAN": "0.000 0.000 0.000", "LAK": "0.000 0.000 0.000", "HSE06": "0.000 0.000 0.000"}, "isotropic_coupling_MHz": {"r²SCAN": 0.0, "LAK": 0.0, "HSE06": -0.1}, "principal_values_MHz": {"r²SCAN": [0.2, 0.7, -0.9], "LAK": [0.2, 0.7, -1.0], "HSE06": [0.1, 0.8, -1.0]}}, {"nucleus": "¹¹⁵In of atom 14", "neighbours": "O at 2.13, 2.14, 2.15 and 2.33 Å; nearest metal Ga at 3.05 Å", "from_the_defect_Å": 3.02, "in_the_perfect_film": "O at 2.03, 2.03, 2.06 and 2.11 Å; nearest metal Zn at 3.01 Å", "moved_from_there_Å": 0.92, "spin_in_s,_p_and_d": {"r²SCAN": "0.156 0.061 0.001", "LAK": "0.166 0.067 -0.003", "HSE06": "0.194 0.063 0.004"}, "isotropic_coupling_MHz": {"r²SCAN": 4947, "LAK": 5057, "HSE06": 5621}, "principal_values_MHz": {"r²SCAN": [4885, 4889, 5067], "LAK": [4984, 4993, 5193], "HSE06": [5550, 5556, 5757]}}, {"nucleus": "¹⁷O of atom 120", "neighbours_(and_how_many_O_each_metal_has)": "Zn at 1.92 Å (4 O), In at 2.07 Å (5 O), In at 2.13 Å (4 O)", "from_the_defect_Å": 2.62, "in_the_perfect_film": "Zn at 1.92 Å (4 O), In at 2.03 Å (4 O), In at 2.05 Å (5 O)", "spin_in_s,_p_and_d": {"r²SCAN": "0.011 0.060 0.000", "LAK": "0.011 0.066 0.000", "HSE06": "0.013 0.061 0.000"}, "isotropic_coupling_MHz": {"r²SCAN": -100, "LAK": -99, "HSE06": -112}, "principal_values_MHz": {"r²SCAN": [-88, -88, -123], "LAK": [-88, -88, -122], "HSE06": [-99, -100, -137]}}, {"nucleus": "¹⁷O of atom 156", "neighbours_(and_how_many_O_each_metal_has)": "Ga at 1.94 Å (5 O), Zn at 1.95 Å (4 O), In at 2.21 Å (5 O), In at 2.33 Å (4 O)", "from_the_defect_Å": 4.62, "in_the_perfect_film": "Ga at 1.87 Å (4 O), Zn at 1.89 Å (4 O), In at 2.12 Å (5 O)", "moved_from_there_Å": 0.36, "spin_in_s,_p_and_d": {"r²SCAN": "0.007 0.042 0.000", "LAK": "0.007 0.045 0.000", "HSE06": "0.008 0.045 0.000"}, "isotropic_coupling_MHz": {"r²SCAN": -61.5, "LAK": -62.6, "HSE06": -68.2}, "principal_values_MHz": {"r²SCAN": [-53.0, -53.1, -78.5], "LAK": [-54.2, -54.6, -79.0], "HSE06": [-58.7, -58.8, -87.1]}}, {"nucleus": "¹¹⁵In of atom 2", "neighbours": "O at 2.05, 2.10, 2.14, 2.16 and 2.58 Å; nearest metal Zn at 3.07 Å", "from_the_defect_Å": 2.85, "in_the_perfect_film": "O at 2.10, 2.12, 2.12, 2.22 and 2.25 Å; nearest metal Zn at 3.04 Å", "moved_from_there_Å": 0.18, "spin_in_s,_p_and_d": {"r²SCAN": "0.011 0.002 0.000", "LAK": "0.010 0.001 0.000", "HSE06": "0.011 0.002 0.000"}, "isotropic_coupling_MHz": {"r²SCAN": 349, "LAK": 286, "HSE06": 307}, "principal_values_MHz": {"r²SCAN": [347, 348, 352], "LAK": [284, 285, 290], "HSE06": [305, 305, 311]}}, {"nucleus": "¹¹⁵In of atom 7", "neighbours": "O at 2.07, 2.10, 2.13, 2.16 and 2.32 Å; nearest metal Zn at 2.97 Å", "from_the_defect_Å": 4.09, "in_the_perfect_film": "O at 2.05, 2.09, 2.12, 2.16 and 2.33 Å; nearest metal Zn at 2.99 Å", "moved_from_there_Å": 0.14, "spin_in_s,_p_and_d": {"r²SCAN": "0.009 0.003 0.001", "LAK": "0.007 0.002 0.000", "HSE06": "0.009 0.003 0.000"}, "isotropic_coupling_MHz": {"r²SCAN": 268, "LAK": 209, "HSE06": 260}, "principal_values_MHz": {"r²SCAN": [264, 264, 275], "LAK": [205, 206, 216], "HSE06": [255, 256, 269]}}, {"nucleus": "¹¹⁵In of atom 6", "neighbours": "O at 2.07, 2.11, 2.15, 2.16 and 2.21 Å; nearest metal Ga at 2.98 Å", "from_the_defect_Å": 7.3, "in_the_perfect_film": "O at 2.07, 2.11, 2.16, 2.17 and 2.21 Å; nearest metal Ga at 2.98 Å", "moved_from_there_Å": 0.03, "spin_in_s,_p_and_d": {"r²SCAN": "0.003 0.000 0.000", "LAK": "0.003 0.000 0.000", "HSE06": "0.003 0.000 0.000"}, "isotropic_coupling_MHz": {"r²SCAN": 100, "LAK": 82, "HSE06": 82}, "principal_values_MHz": {"r²SCAN": [99, 100, 101], "LAK": [81, 82, 83], "HSE06": [81, 82, 83]}}], "ESR_pattern's_standard_deviation_mT": {"whole": {"r²SCAN": 510.2, "LAK": 520.5, "HSE06": 578.5}, "without_the_nucleus_that_adds_most": {"r²SCAN": 50.4, "LAK": 40.3, "HSE06": 44.3}}, "run_times": ["r²SCAN single point with spin, and hyperfine couplings, in VASP (169 atoms): 2,802 s on 16 vCPUs (AMD EPYC).", "LAK single point with spin, and hyperfine couplings, in VASP (169 atoms): 3,173 s on 16 vCPUs (AMD EPYC).", "HSE06 single point with spin, and hyperfine couplings, in VASP (169 atoms): 3,729 s on 32 vCPUs (AMD EPYC)."]}